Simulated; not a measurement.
{"formula": "SrCa4Au2", "space_group": "P2_1/m", "property": "electric field gradients and quadrupole couplings", "method": {"name": "r²SCAN", "program": "dft", "known_error": "These runs use's own PAW data, which differ from the ground state's."}, "notes": ["The gradients are for atoms at rest. Vzz is the tensor's principal value of largest size. A coupling is the size of eQVzz/h, for the isotope's tabulated quadrupole moment Q (Stone, IAEA, INDC(NDS)-0833, 2021). A site's number counts its element's sites in the structure's order.", "Spin–orbit coupling is left out, which can move the gradients at and beside Au. In our tests it moved some heavy elements' by next to nothing, and Bi's in Bi₂Se₃ by over half."], "caution": "Some of these results are doubtful; see the notes after them.", "values": {"sites": {"Sr": {"Vzz_1e21_V_per_m2": 2.69, "asymmetry": 0.63, "isotope": "87Sr", "quadrupole_coupling_size_MHz": 19.8, "highest_NQR_line_MHz": 3.2}, "Ca1": {"Vzz_1e21_V_per_m2": 0.8, "asymmetry": 0.48, "isotope": "43Ca", "quadrupole_coupling_size_MHz": 0.787, "highest_NQR_line_MHz": 0.165}, "Ca2": {"Vzz_1e21_V_per_m2": -2.64, "asymmetry": 0.16, "isotope": "43Ca", "quadrupole_coupling_size_MHz": 2.61, "highest_NQR_line_MHz": 0.557}, "Ca3": {"Vzz_1e21_V_per_m2": 1.37, "asymmetry": 0.82, "isotope": "43Ca", "quadrupole_coupling_size_MHz": 1.35, "highest_NQR_line_MHz": 0.268}, "Au1": {"Vzz_1e21_V_per_m2": 9.3, "asymmetry": 0.01, "Vzz_axis": "at 28° to its shortest bond (to Ca)", "isotope": "197Au", "quadrupole_coupling_size_MHz": 123, "highest_NQR_line_MHz": 61.5}, "Au2": {"Vzz_1e21_V_per_m2": -12.4, "asymmetry": 0.49, "Vzz_axis": "at 81° to its shortest bond (to Ca)", "isotope": "197Au", "quadrupole_coupling_size_MHz": 164, "highest_NQR_line_MHz": 85.2}}}, "structure": {"cell": {"a": 8.197, "b": 6.761, "c": 8.941, "beta": 112.54}, "sites": [["Sr", "2e", 0.0048, 0.25, 0.3433], ["Ca", "2e", 0.3381, 0.25, 0.7688], ["Ca", "2e", 0.6182, 0.25, 0.4835], ["Ca", "4f", 0.243, 0.0003, 0.0772], ["Au", "2e", 0.5882, 0.25, 0.1283], ["Au", "2e", 0.98, 0.25, 0.784]], "relaxed_in": "r²SCAN", "starting_structure": "a calculated one from the Alexandria database"}, "ground_state": {"method": "r²SCAN", "program": "dft", "energy_above_hull_meV_per_atom": 51, "magnetic_order": "none"}, "notes_on_the_results": {"notes": ["By Löwdin's projections in the DFT code, Au1's d orbitals hold 9.69 electrons, and dxy + dx²−y² − (dxz + dyz)/2 − dz² is +0.01, with z along the axis of Vzz; Au2's d orbitals hold 9.68 electrons, and dxy + dx²−y² − (dxz + dyz)/2 − dz² is 0.00, with z along the axis of Vzz. These counts move charge from anions to cations, so they compare only between sites with like neighbours, and to about 0.03 electron. A positive imbalance makes Vzz more positive, but uneven p orbitals, which aren't counted, often outweigh it.", "The gradient at Au1 and Au2 is less sure than the known error says. Those of linear gold(I) were 11 to 38% too small, and those of square-planar gold(III) up to 1.9 mm/s off, most of all where the measured one is near zero.", "At Sr, Ca1, Ca2 and Ca3, a coarser mesh of k-points may change the gradient by up to a quarter, or by 0.04 × 10²¹ V/m² where it is small.", "Where the asymmetry is near 1, Vzz's sign and axis say little."]}, "run_times": {"this_property": ["r²SCAN single point with electric field gradients (14 atoms, 420 k-points): 46 s on 16 vCPUs (Intel Xeon).", "r²SCAN single point with electric field gradients on a coarser k-mesh as a check (14 atoms, 216 k-points): 73 s on 4 vCPUs (Intel Xeon).", "r²SCAN single point (14 atoms, 216 k-points): 23 s on 16 vCPUs (AMD EPYC).", "Together these used 23 vCPU-minutes."]}}